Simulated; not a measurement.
{"formula": "Rb2S3", "space_group": "Cmc2_1", "property": "Raman spectrum", "method": {"name": "harmonic modes at Γ, from force constants by displacements in r²SCAN+rVV10, and Born charges and Raman tensors by perturbation theory in r²SCAN, with Placzek's formula for a powder's areas at 532 nm and 300 K, off resonance", "program": "The DFT code, with our own scripts for the modes, their symmetries and their areas", "known_error": "In our tests on 40 insulators, half of 110 measured Raman lines were met within 1.4%, and nine in ten within 7%; the line of largest area was the one that is measured strongest in 8 of 10 crystals (whose spectra we took from memory), and no efficiency was set against a measured one."}, "notes": ["Strongest means of largest area. Widths aren't calculated, and a narrow line may stand taller.", "Only a few kinds of bond are examined in naming a mode's motion, so it may also stretch others.", "Polar modes are given at their transverse frequencies, with only the Raman area that is scattered within about 15 cm⁻¹ of those. Their longitudinal and oblique waves scatter at other frequencies, and are left out of the lines, the total and the shares.", "Stability away from Γ wasn't calculated.", "The remaining notes are on the crystal's structure and ground state.", "The gap in r²SCAN+rVV10 is typically 20 to 30% too narrow, by our tests."], "caution": "Some of these results are doubtful; see the notes after them.", "values": {"lines_allowed_by_symmetry": 27, "strongest_line_cm-1": 463, "strongest_line_percent_of_area": 38, "strongest_line_efficiency_1e-9_per_cm_per_sr": 990, "total_efficiency_1e-9_per_cm_per_sr": 2600, "lines": [{"frequency_cm-1": 45, "symmetry": "A1", "area_percent_of_strongest": null, "kinetic_energy_and_motion": "Rb 70%, S 30%"}, {"frequency_cm-1": 48, "symmetry": "A2", "area_percent_of_strongest": null, "kinetic_energy_and_motion": "Rb 78%, S 22%"}, {"frequency_cm-1": 53, "symmetry": "B1", "area_percent_of_strongest": 1, "kinetic_energy_and_motion": "Rb 70%, S 30%"}, {"frequency_cm-1": 61, "symmetry": "A2", "area_percent_of_strongest": "<1", "kinetic_energy_and_motion": "Rb 90%"}, {"frequency_cm-1": 74, "symmetry": "A1", "area_percent_of_strongest": "<1", "kinetic_energy_and_motion": "Rb 99%"}, {"frequency_cm-1": 75, "symmetry": "B2", "area_percent_of_strongest": 4, "kinetic_energy_and_motion": "Rb 96%"}, {"frequency_cm-1": 79, "symmetry": "A1", "area_percent_of_strongest": "<1", "kinetic_energy_and_motion": "Rb 84%, S 16%"}, {"frequency_cm-1": 80, "symmetry": "B1", "area_percent_of_strongest": "<1", "kinetic_energy_and_motion": "S 64%, Rb 36%"}, {"frequency_cm-1": 83, "symmetry": "B2", "area_percent_of_strongest": "<1", "kinetic_energy_and_motion": "Rb 86%"}, {"frequency_cm-1": 87, "symmetry": "B2", "area_percent_of_strongest": 2, "kinetic_energy_and_motion": "Rb 95%"}, {"frequency_cm-1": 88, "symmetry": "A2", "area_percent_of_strongest": 5, "kinetic_energy_and_motion": "S 85%; shifts S₃ groups"}, {"frequency_cm-1": 107, "symmetry": "A1", "area_percent_of_strongest": 1, "kinetic_energy_and_motion": "S 62%, Rb 38%; shifts S₃ groups"}, {"frequency_cm-1": 117, "symmetry": "A2", "area_percent_of_strongest": 4, "kinetic_energy_and_motion": "S 94%; turns S₃ groups"}, {"frequency_cm-1": 118, "symmetry": "B2", "area_percent_of_strongest": 5, "kinetic_energy_and_motion": "S 88%; shifts S₃ groups"}, {"frequency_cm-1": 125, "symmetry": "B1", "area_percent_of_strongest": 9, "kinetic_energy_and_motion": "S 87%; turns S₃ groups"}, {"frequency_cm-1": 146, "symmetry": "A1", "area_percent_of_strongest": 3, "kinetic_energy_and_motion": "S 63%, Rb 37%"}, {"frequency_cm-1": 148, "symmetry": "B2", "area_percent_of_strongest": "<1", "kinetic_energy_and_motion": "S 59%, Rb 41%; shifts S₃ groups"}, {"frequency_cm-1": 150, "symmetry": "A2", "area_percent_of_strongest": 6, "kinetic_energy_and_motion": "S 88%; turns S₃ groups"}, {"frequency_cm-1": 155, "symmetry": "B1", "area_percent_of_strongest": 3, "kinetic_energy_and_motion": "S 82%, Rb 18%; turns S₃ groups"}, {"frequency_cm-1": 166, "symmetry": "A1", "area_percent_of_strongest": 3, "kinetic_energy_and_motion": "S 94%; turns S₃ groups"}, {"frequency_cm-1": 181, "symmetry": "B2", "area_percent_of_strongest": 1, "kinetic_energy_and_motion": "S 97%; turns S₃ groups"}, {"frequency_cm-1": 241, "symmetry": "A1", "area_percent_of_strongest": 26, "kinetic_energy_and_motion": "S 98%; bends S₃ groups"}, {"frequency_cm-1": 242, "symmetry": "B2", "area_percent_of_strongest": 4, "kinetic_energy_and_motion": "S 98%; bends S₃ groups"}, {"frequency_cm-1": 447, "symmetry": "B1", "area_percent_of_strongest": 60, "kinetic_energy_and_motion": "S 100%; stretches S–S antisymmetrically"}, {"frequency_cm-1": 448, "symmetry": "A2", "area_percent_of_strongest": 2, "kinetic_energy_and_motion": "S 100%; stretches S–S antisymmetrically"}, {"frequency_cm-1": 460, "symmetry": "B2", "area_percent_of_strongest": 20, "kinetic_energy_and_motion": "S 100%; stretches S–S symmetrically"}, {"frequency_cm-1": 463, "symmetry": "A1", "area_percent_of_strongest": 100, "kinetic_energy_and_motion": "S 100%; stretches S–S symmetrically"}], "optical_modes_by_where_symmetry_allows_them": {"Raman": "6A2", "Raman and infrared": "8A1 + 5B1 + 8B2"}, "mean_electronic_permittivity": 3.66}, "structure": {"cell": {"a": 7.449, "b": 10.387, "c": 7.616}, "sites": [["Rb", "4a", 0, 0.0733, 0], ["Rb", "4a", 0, 0.3957, 0.2258], ["S", "4a", 0, 0.2949, 0.6869], ["S", "8b", 0.2248, 0.3383, 0.8406]], "relaxed_in": "r²SCAN+rVV10", "starting_structure": "a measured one from the Crystallography Open Database"}, "ground_state": {"method": "r²SCAN+rVV10", "program": "dft", "energy_above_hull_meV_per_atom": 0, "magnetic_order": "none"}, "notes_on_the_results": {"notes": ["Its lines under 50 cm⁻¹ aren't counted among the strongest, in the shares or in the efficiencies. They lie close to the laser's own line, and their areas go nearly as the inverse square of an unsure frequency. As calculated, and in percent of the strongest line above 50 cm⁻¹, those areas are 19 at 45 and 12 at 48 cm⁻¹.", "In the vibration at 463 cm⁻¹, with the largest move of an atom taken as 0.1 Å, the first-order changes of length include +0.14 Å for S–S (2.09 Å long) and −0.08 to +0.04 Å for Rb–S (3.23 to 3.66 Å long, and changing most at 3.66).", "For the three strongest lines above 50 cm⁻¹, the sites with at least 15% of the kinetic energy are: S2 (53%) and S1 (47%) in the A1 line at 463 cm⁻¹; S1 (56%) and S2 (44%) in the B1 line at 447 cm⁻¹; S2 (85%) in the A1 line at 241 cm⁻¹. An element's sites are numbered in the structure's order.", "With a least direct gap of only 1.64 eV in r²SCAN+rVV10, the Raman strengths are rough, and in our test a gap of 1.2 eV gave ZnO the wrong strongest line. They grow fast as a gap narrows, so any error in the gap shows in them, and a laser of 2.33 eV that is near the real gap, or above it, gives other strengths, by resonance.", "The remaining notes are on the crystal's structure and ground state.", "Learned potentials relaxed some other structures of this formula and put them higher, and DFT didn't calculate them, so one may still be lower."]}, "run_times": {"this_property": ["r²SCAN+rVV10 finite-difference Γ-point phonons with their ground state (10 atoms, 60 k-points): 2.4 min on 4 vCPUs (Intel Xeon 6975P-C).", "r²SCAN DFPT permittivity and Born charges with their ground state (10 atoms, 60 k-points, further k-points of its own for the field's response): 21 s on 16 vCPUs (AMD EPYC).", "r²SCAN DFPT Raman tensors and χ⁽²⁾ with their ground state (10 atoms, 48 k-points, 100-point k-mesh for the density and further k-points of its own for the field's response): 69 s on 16 vCPUs (AMD EPYC).", "Together these used 33 vCPU-minutes."]}}